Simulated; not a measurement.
{"material": "amorphous SiO₂/largely crystalline HfO₂ with an oxide layer of 50% Gd and 50% Zr", "family": "dipole layers between amorphous silica and largely crystalline hafnia", "design": {"dopant": "Gd", "codopant": "Zr", "share": 50}, "added_cations_1e14_per_cm2": {"Gd": 3.63, "Zr": 3.63}, "method": "Learned potentials made this structure. NEP89 quenched the two films, and PET-MAD relaxed them, and then, with every mass set to 25 u, melted the middle of the stack at 5000 K, held it at 3200 K for 4.5 ps, cooled it to 1400 K in 9 ps and then to 100 K, and relaxed it. r²SCAN in VASP at 420 eV (PAW, Γ point, dipole correction) then relaxed it for up to 12 steps, towards 0.12 eV/Å. Atoms tagged 0 stayed where the potentials put them, and those tagged 2 moved as one body. A threshold shift is the vacuum step of a blank, which is the same stack with a layer of HfO₂, less this stack's. The learned potential is poor for open 4f shells, so it melted Y in place of Gd, and only the DFT relaxation tells the two apart. There Gd is trivalent, with its 4f electrons held in the core, so their levels are left out of the gap. Our DFT code has no PAW file of Eu, Gd or Yb with 4f in the core, so VASP calculated these cells. The undoped ones are our DFT code's.", "check_against_measurements": "This method missed its check: for six elements, differences between mean shifts were 0.32 V off, where 0.25 was allowed and predicting no change gives 0.44. That supports a large change's direction, and not its size. The other quantities are unchecked. Measured with Gd alone, in other stacks: about −0.35 V from a cap of unknown dose, though +0.11 V without the gate's silicon overlayer (Caraveo-Frescas et al., Applied Physics Letters, 2012). No measured shift was compared for Zr.", "limits": "There is no silicon channel, gate metal or fixed charge, and the layer was put at the interface by hand. The potentials have no explicit long-range electrostatics. PET-MAD's energies favour large dipoles more than r²SCAN's do, so it probably exaggerates differences between layers. The slab's free faces can set its gap. The melt's height is fixed by an assumed volume for each oxide, which the added thickness mostly repeats.", "note": "This is one small glass. Its step scatters from glass to glass by 0.6 to 1.2 V, depending on the layer, so only the mean of many is a prediction. A state's shares are of its weight inside VASP's PAW spheres, and another division would give other shares.", "zero_of_the_shifts": "The blank only adds HfO₂ to HfO₂, which should shift nothing, yet its vacuum step lies 0.26 ± 0.05 V from that of the stack with no layer, for an unknown cause. So the zero of these shifts is unsure by about that much, and those from the blank were mostly more negative than the measured ones. This layer's mean shift is negative from the blank and positive from the stack with no layer, so the calculation doesn't show which way it moves a threshold.", "threshold_shift_of_all_cells_V": {"mean": -0.202, "standard_error": 0.063, "cells": 128, "mean_from_the_stack_with_no_layer": 0.063}, "r2SCAN": {"vacuum_step_hafnia_less_silica_eV": -2.147, "slab_gap_eV": 3.877, "highest_filled_state_shares": {"O": 0.89, "Si": 0.0, "Hf": 0.01, "Gd": 0.02, "Zr": 0.07}, "lowest_empty_state_shares": {"O": 0.16, "Si": 0.0, "Hf": 0.52, "Gd": 0.01, "Zr": 0.31}, "threshold_shift_V": 0.554, "largest_force_left_eV_per_angstrom": 0.057, "dopants": {"Gd": {"effective_coordination_number": 4.68, "oxygen_bond_angstrom": 2.262, "share_of_its_oxygens_on_Si": 0.67, "share_of_its_oxygens_on_Hf": 0.2}, "Zr": {"effective_coordination_number": 5.05, "oxygen_bond_angstrom": 2.078, "share_of_its_oxygens_on_Si": 0.19, "share_of_its_oxygens_on_Hf": 0.71}}, "Si_O_Si_bridges": 42, "oxygens_on_one_Si": 12, "O_O_bonds": 0}, "structure_from_the_learned_potentials": {"cell_angstrom": [10.5, 10.5, 29.0], "elements": "O O O Si O O Si O O Si Si Si O O Si Si O Si O Si O Si Si Si O O Si O Si O O O Si Si O O Si O O Si O O Si O O O O O O O O O O Si O Si Si O O Si O O O O O O O O Si O O O O O O O Hf Hf Hf Hf Hf Hf O Hf O Hf O O O O Hf O Hf O O O Hf O O Hf O O O O O O Hf Hf O O O O Hf Hf O O O O O O O O O O Hf O O O O O Hf Hf Hf Hf O Hf O Hf O O O O O Hf O O O Gd O Zr O Gd O Zr Zr O Zr Gd O Gd O O O O O O", "tags": "1001000010000011101111011111001000101000010000101111001100011000011101012112222121111112122211222211221111112121212121112122212122112222121212211111111111111111111111", "positions_angstrom": [[9.778, 10.068, 10.897], [1.394, 6.51, 7.34], [8.62, 4.161, 5.082], [10.04, 5.33, 13.293], [8.257, 10.079, 8.622], [5.277, 7.773, 5.554], [3.845, 8.242, 6.122], [9.301, 0.424, 6.52], [5.01, 8.637, 9.783], [4.896, 7.31, 8.832], [1.675, 0.043, 8.708], [8.517, 4.153, 8.21], [9.757, 8.275, 7.254], [2.667, 0.768, 7.671], [8.484, 9.427, 10.129], [6.608, 3.206, 11.101], [5.405, 2.482, 11.943], [6.628, 7.547, 6.408], [4.604, 6.103, 9.876], [0.841, 10.199, 11.539], [4.046, 1.944, 9.824], [4.215, 10.408, 13.379], [4.367, 3.67, 6.125], [5.854, 8.858, 11.14], [0.665, 0.995, 12.56], [9.597, 5.918, 11.8], [9.319, 6.388, 10.266], [8.909, 5.836, 14.424], [2.022, 5.938, 5.957], [6.277, 7.185, 7.975], [7.1, 9.824, 10.854], [3.202, 4.806, 5.99], [3.911, 0.792, 6.66], [8.727, 9.536, 7.171], [6.428, 2.833, 9.505], [3.847, 7.892, 7.726], [8.202, 6.76, 15.585], [3.892, 2.138, 5.702], [4.679, 3.568, 7.714], [0.535, 7.675, 8.06], [0.061, 2.708, 6.251], [6.308, 4.781, 11.413], [7.195, 4.681, 5.752], [7.486, 8.92, 6.34], [1.434, 8.998, 8.304], [0.747, 5.16, 5.24], [8.668, 6.524, 17.163], [3.81, 9.864, 5.879], [0.15, 6.885, 9.447], [8.027, 2.787, 11.595], [4.915, 9.522, 12.246], [3.373, 1.063, 12.551], [7.202, 4.192, 7.29], [10.064, 4.243, 5.902], [8.479, 7.794, 10.165], [5.3, 6.022, 11.387], [5.148, 2.332, 8.643], [7.341, 6.294, 5.691], [0.371, 0.977, 8.507], [3.886, 2.22, 11.425], [1.882, 0.087, 10.312], [2.702, 7.331, 5.368], [9.688, 4.899, 7.353], [8.979, 2.593, 8.327], [5.714, 4.137, 5.274], [1.032, 5.861, 13.632], [2.826, 3.376, 11.744], [8.531, 5.122, 9.538], [9.943, 1.676, 7.375], [4.246, 5.957, 12.632], [5.21, 1.019, 7.656], [1.339, 8.845, 12.211], [9.993, 0.852, 23.918], [8.378, 8.317, 15.272], [4.695, 1.856, 18.092], [1.244, 3.245, 21.902], [2.996, 4.662, 22.383], [1.244, 2.0, 23.49], [8.249, 7.244, 23.493], [10.176, 5.424, 18.108], [6.496, 4.663, 22.382], [8.179, 3.128, 19.807], [1.487, 4.33, 18.251], [8.255, 8.323, 19.812], [7.783, 10.379, 13.275], [2.934, 0.484, 18.495], [6.63, 7.16, 19.349], [8.255, 8.494, 21.91], [9.998, 1.865, 20.16], [1.245, 5.773, 22.103], [9.996, 9.908, 22.396], [1.247, 8.494, 21.91], [1.274, 3.0, 19.765], [1.297, 6.806, 18.094], [9.999, 8.541, 23.872], [2.995, 8.542, 23.866], [8.245, 1.997, 23.488], [2.993, 3.295, 23.858], [4.409, 7.165, 17.925], [4.761, 1.89, 15.939], [9.994, 3.293, 23.863], [4.744, 0.524, 22.099], [10.016, 9.611, 20.288], [3.382, 0.313, 16.487], [6.457, 9.565, 20.263], [2.966, 7.125, 20.062], [4.7, 8.312, 19.747], [2.979, 5.722, 18.614], [4.747, 5.777, 22.095], [3.066, 4.447, 20.252], [6.492, 3.294, 23.854], [3.036, 1.938, 19.972], [2.993, 9.911, 22.392], [8.137, 2.857, 16.418], [3.0, 6.1, 23.911], [6.462, 4.383, 20.318], [8.247, 0.52, 22.104], [9.723, 4.024, 16.714], [8.463, 1.773, 18.168], [1.18, 1.607, 18.239], [2.994, 0.854, 23.914], [9.925, 4.409, 19.951], [1.243, 0.522, 22.105], [4.742, 3.25, 21.899], [6.494, 9.911, 22.391], [6.501, 1.865, 19.942], [6.496, 6.1, 23.91], [1.203, 9.628, 18.322], [8.251, 3.245, 21.902], [8.247, 5.773, 22.099], [10.046, 0.464, 18.742], [4.791, 3.161, 19.752], [4.743, 2.0, 23.484], [4.748, 7.246, 23.489], [9.996, 6.098, 23.915], [9.996, 4.66, 22.387], [8.778, 1.437, 15.185], [1.247, 7.245, 23.494], [9.834, 7.114, 19.63], [6.498, 8.542, 23.863], [3.045, 9.651, 20.178], [4.746, 8.499, 21.907], [6.492, 0.854, 23.912], [1.165, 8.182, 19.711], [3.607, 6.834, 15.265], [10.183, 3.687, 13.348], [4.775, 9.698, 18.278], [4.842, 5.097, 14.684], [7.625, 4.212, 18.135], [4.079, 8.664, 16.186], [3.555, 3.242, 14.957], [1.77, 2.85, 13.448], [5.832, 8.894, 15.71], [6.405, 5.774, 17.885], [7.432, 10.103, 15.071], [4.72, 4.6, 18.182], [6.499, 0.431, 18.536], [9.05, 1.571, 12.927], [6.231, 3.428, 15.712], [2.507, 7.38, 13.286], [3.343, 9.329, 14.239], [8.288, 9.724, 18.346], [5.243, 0.688, 14.367], [6.6, 0.949, 16.582], [6.2, 7.353, 11.655], [6.615, 6.187, 15.828]]}, "structure_after_r2SCAN": {"cell_angstrom": [10.5, 10.5, 29.0], "elements": "O O O Si O O Si O O Si Si Si O O Si Si O Si O Si O Si Si Si O O Si O Si O O O Si Si O O Si O O Si O O Si O O O O O O O O O O Si O Si Si O O Si O O O O O O O O Si O O O O O O O Hf Hf Hf Hf Hf Hf O Hf O Hf O O O O Hf O Hf O O O Hf O O Hf O O O O O O Hf Hf O O O O Hf Hf O O O O O O O O O O Hf O O O O O Hf Hf Hf Hf O Hf O Hf O O O O O Hf O O O Gd O Zr O Gd O Zr Zr O Zr Gd O Gd O O O O O O", "tags": "1001000010000011101111011111001000101000010000101111001100011000011101012112222121111112122211222211221111112121212121112122212122112222121212211111111111111111111111", "positions_angstrom": [[9.719, 10.135, 10.909], [1.394, 6.51, 7.34], [8.62, 4.161, 5.082], [9.95, 5.266, 13.248], [8.257, 10.079, 8.622], [5.277, 7.773, 5.554], [3.845, 8.242, 6.122], [9.301, 0.424, 6.52], [4.998, 8.652, 9.746], [4.896, 7.31, 8.832], [1.675, 0.043, 8.708], [8.517, 4.153, 8.21], [9.757, 8.275, 7.254], [2.667, 0.768, 7.671], [8.453, 9.446, 10.125], [6.554, 3.246, 11.099], [5.315, 2.572, 11.926], [6.628, 7.547, 6.408], [4.596, 6.102, 9.861], [0.804, 10.208, 11.52], [4.017, 1.959, 9.794], [4.11, 10.419, 13.258], [4.367, 3.67, 6.125], [5.824, 8.888, 11.105], [0.66, 0.991, 12.542], [9.565, 5.914, 11.779], [9.293, 6.398, 10.248], [8.848, 5.807, 14.376], [2.022, 5.938, 5.957], [6.277, 7.185, 7.975], [7.059, 9.861, 10.819], [3.202, 4.806, 5.99], [3.911, 0.792, 6.66], [8.727, 9.536, 7.171], [6.41, 2.849, 9.51], [3.847, 7.892, 7.726], [8.114, 6.737, 15.504], [3.892, 2.138, 5.702], [4.679, 3.568, 7.714], [0.535, 7.675, 8.06], [0.061, 2.708, 6.251], [6.307, 4.828, 11.421], [7.195, 4.681, 5.752], [7.486, 8.92, 6.34], [1.434, 8.998, 8.304], [0.747, 5.16, 5.24], [8.526, 6.536, 17.116], [3.81, 9.864, 5.879], [0.133, 6.886, 9.444], [7.967, 2.813, 11.587], [4.813, 9.527, 12.146], [3.293, 1.091, 12.451], [7.202, 4.192, 7.29], [10.064, 4.243, 5.902], [8.472, 7.818, 10.182], [5.288, 6.054, 11.361], [5.148, 2.332, 8.643], [7.341, 6.294, 5.691], [0.371, 0.977, 8.507], [3.811, 2.269, 11.375], [1.861, 0.076, 10.313], [2.702, 7.331, 5.368], [9.688, 4.899, 7.353], [8.979, 2.593, 8.327], [5.714, 4.137, 5.274], [0.99, 5.686, 13.586], [2.739, 3.421, 11.672], [8.505, 5.138, 9.525], [9.943, 1.676, 7.375], [4.196, 5.987, 12.565], [5.21, 1.019, 7.656], [1.212, 8.814, 12.168], [9.91, 0.936, 23.596], [8.403, 8.272, 15.19], [4.653, 1.876, 17.877], [1.161, 3.329, 21.58], [2.914, 4.746, 22.062], [1.161, 2.084, 23.168], [8.167, 7.328, 23.171], [10.154, 5.513, 17.903], [6.413, 4.747, 22.061], [8.111, 3.162, 19.5], [1.426, 4.403, 17.993], [8.215, 8.383, 19.501], [7.69, 10.293, 13.208], [2.849, 0.544, 18.228], [6.563, 7.239, 19.211], [8.172, 8.578, 21.589], [9.93, 1.941, 19.843], [1.163, 5.857, 21.781], [9.914, 9.992, 22.074], [1.165, 8.578, 21.588], [1.198, 3.053, 19.464], [1.246, 6.892, 17.813], [9.917, 8.625, 23.551], [2.912, 8.627, 23.544], [8.162, 2.081, 23.166], [2.911, 3.379, 23.536], [4.433, 7.172, 17.741], [4.729, 1.914, 15.724], [9.912, 3.377, 23.542], [4.662, 0.608, 21.778], [9.934, 9.703, 19.981], [3.314, 0.378, 16.269], [6.405, 9.656, 19.972], [2.898, 7.206, 19.768], [4.652, 8.362, 19.48], [2.916, 5.799, 18.32], [4.664, 5.861, 21.773], [3.003, 4.534, 19.954], [6.41, 3.378, 23.532], [2.949, 2.025, 19.677], [2.911, 9.995, 22.07], [8.078, 2.882, 16.167], [2.917, 6.184, 23.59], [6.358, 4.536, 19.973], [8.165, 0.605, 21.782], [9.617, 4.078, 16.591], [8.365, 1.782, 17.933], [1.109, 1.669, 17.957], [2.912, 0.938, 23.592], [9.82, 4.492, 19.68], [1.16, 0.606, 21.783], [4.66, 3.334, 21.578], [6.412, 9.996, 22.07], [6.425, 1.972, 19.722], [6.414, 6.184, 23.589], [1.14, 9.694, 18.034], [8.168, 3.329, 21.58], [8.165, 5.858, 21.778], [9.976, 0.524, 18.429], [4.701, 3.226, 19.454], [4.661, 2.084, 23.162], [4.666, 7.331, 23.168], [9.913, 6.182, 23.594], [9.914, 4.744, 22.066], [8.779, 1.353, 15.104], [1.164, 7.329, 23.172], [9.817, 7.2, 19.392], [6.415, 8.626, 23.542], [2.96, 9.724, 19.896], [4.664, 8.583, 21.586], [6.41, 0.938, 23.59], [1.12, 8.266, 19.424], [3.492, 6.848, 15.201], [10.01, 3.63, 13.33], [4.693, 9.725, 18.017], [4.795, 5.098, 14.582], [7.396, 4.085, 17.825], [4.033, 8.708, 16.001], [3.492, 3.278, 14.862], [1.67, 2.933, 13.414], [5.792, 8.851, 15.482], [6.32, 5.778, 17.814], [7.439, 10.042, 15.013], [4.592, 4.607, 17.862], [6.422, 0.517, 18.317], [8.999, 1.47, 12.8], [6.223, 3.373, 15.378], [2.396, 7.325, 13.191], [3.241, 9.335, 14.119], [8.222, 9.755, 18.028], [5.147, 0.7, 14.213], [6.52, 0.961, 16.371], [6.178, 7.388, 11.633], [6.549, 6.166, 15.727]]}, "run_times": ["melt and quench of 2 cells with the learned potential PET-MAD, 64 runs (166 atoms): 2,068 to 4,930 s each on 4 vCPUs (AMD EPYC, Intel Xeon).", "r²SCAN relaxation in VASP, 128 runs (166 atoms): 1,004 to 11,550 s each on 16 vCPUs (AMD EPYC, Intel Xeon).", "HSE06 single point in VASP, 4 runs (166 atoms): 1,607 to 2,056 s each on 16 vCPUs (AMD EPYC, Intel Xeon)."]}